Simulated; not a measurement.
{"formula": "IrSI", "space_group": "Pmmn", "property": "spin–orbit splittings at the band edges", "method": {"name": "r²SCAN with spin–orbit coupling", "program": "dft", "known_error": "In our tests on 11 semiconductors with no atom heavier than tellurium, r²SCAN's split-off energies were typically 5% under the measured ones (in Carrier and Wei, arXiv:cond-mat/0403409), while its gaps are usually too narrow, and its spin splittings have had only one test against measurement (Sakano et al., arXiv:1205.3005)."}, "notes": ["The bands, and so the gap, were made self-consistent with spin–orbit coupling, with no atom moved.", "The crystal has an inversion, which with time reversal keeps every level twofold, so no band's spins are split.", "Coordinates of k are in the reciprocal axes of the conventional cell.", "The remaining notes are on the crystal's structure and ground state.", "The ground state's two gaps alone don't show whether spin–orbit coupling has inverted the bands."], "caution": "The crystal's structure or ground state is in some doubt; see the notes after the results.", "structure": {"origin_choice": 2, "cell": {"a": 3.711, "b": 4.594, "c": 8.751}, "sites": [["Ir", "2a", 0.25, 0.25, 0.1161], ["S", "2b", 0.25, 0.75, 0.0535], ["I", "2b", 0.25, 0.75, 0.662]], "relaxed_in": "r²SCAN+rVV10", "starting_structure": "a calculated one from the Alexandria database"}, "values": {"r²SCAN_gap_without_the_coupling_eV": 0.21, "r²SCAN_gap_with_the_coupling_eV": 0.25, "valence_top_at": "zone-boundary point k = (0, 0, 0.5)", "conduction_bottom_at": "near k = (0.38, 0.02, 0.5)", "valence_spin_splitting_meV": 0, "valence_spin_splitting_coefficient_α_eV_Å": 0, "conduction_spin_splitting_meV": 0, "conduction_spin_splitting_coefficient_α_eV_Å": 0}, "ground_state": {"method": "r²SCAN+rVV10", "program": "dft", "energy_above_hull_meV_per_atom": 73, "magnetic_order": "none"}, "notes_on_the_results": {"notes": ["Without the coupling, neither edge is a threefold level that lies clear of the other bands, so no split-off energy is given.", "The remaining notes are on the crystal's structure and ground state.", "In r²SCAN+rVV10, a gap as narrow as this crystal's is often half the real one, or less."]}, "run_times": {"this_property": ["r²SCAN single point, 2 runs (6 atoms): 6 s (60 k-points) and 11 s (252 k-points) on 4 vCPUs (Intel Xeon).", "r²SCAN single point with band energies, 2 runs (6 atoms, 168 k-points): 11 s (bands at 18 k-points) and 21 s (bands at 179 k-points) on 4 vCPUs (Intel Xeon).", "r²SCAN+SOC single point with band energies (6 atoms, 108 k-points, with a search for the band edges over many further k-points): 18 s on 16 vCPUs (Intel Xeon).", "Together these used 8.1 vCPU-minutes."]}}